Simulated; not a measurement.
{"formula": "TiIn2", "space_group": "P4/mmm", "property": "plasma frequency and Fermi velocity", "method": {"name": "r²SCAN", "program": "The DFT code and BoltzTraP2 26.3.1", "known_error": "In our tests on 28 metals, its plasma frequencies missed the measured ones by 13% in the median and were mostly too high, most of all in the magnets Fe and FeSn, at 1.7 and 2.6 times the measured."}, "notes": ["BoltzTraP2 interpolated the bands from 288 irreducible k-points. The sums over the Fermi surface are at 300 K, without spin–orbit coupling. The plasma frequency is Drude's, unscreened. All electrons are taken to have one mean free path λ, which isn't calculated. Correlations that make electrons heavier are left out.", "These are the figures of the magnetic order that is given, and can change much with that order.", "The remaining notes are on the crystal's structure and ground state.", "r²SCAN can give a metal moments that are too large, or that the real one lacks, and can choose the wrong order."], "values": {"plasma_frequency_eV": 4.87, "rms_fermi_velocity_1e5_m_per_s": 6.44, "resistivity_times_mean_free_path_1e-16_ohm_m2": 14.4, "lowest_plasma_frequency_eV": 3.77, "highest_plasma_frequency_eV": 5.34, "resistivity_times_mean_free_path_along_best_axis_1e-16_ohm_m2": 12.0, "resistivity_times_mean_free_path_along_worst_axis_1e-16_ohm_m2": 24.0, "spin_polarisation_of_current_percent": -40}, "structure": {"cell": {"a": 3.037, "c": 7.106}, "sites": [["Ti", "1a", 0, 0, 0], ["In", "2h", 0.5, 0.5, 0.2982]], "relaxed_in": "r²SCAN", "starting_structure": "a calculated one from the Alexandria database"}, "ground_state": {"method": "r²SCAN", "program": "dft", "energy_above_hull_meV_per_atom": 62, "magnetic_order": "ferromagnetic"}, "notes_on_the_results": {"notes": ["The plasma frequency is 5.34 eV in the ab plane and 3.77 along c, with a root mean square of 4.87.", "The resistivity times λ is 12.0 × 10⁻¹⁶ Ω m² in the ab plane and 24.0 along c, with a harmonic mean of 14.4.", "The mean plasma frequency is 2.67 eV for the majority spin and 4.07 eV for the minority spin, which add in squares. In these sums the two spins have 0.23 and 0.25 states per eV and atom, with root-mean-square velocities of 5.08 and 7.50 × 10⁵ m/s. With one relaxation time, the current's spin polarisation is 40%, in favour of the minority spin."]}, "run_times": {"this_property": ["r²SCAN single point with band energies (3 atoms, 3,456 k-points, bands at 126 k-points, spin-polarised): 31 s on 4 vCPUs (Intel Xeon).", "r²SCAN single point with band energies, 2 runs (3 atoms, 3,456 k-points, spin-polarised): 9 s (bands at 288 k-points) and 13 s (bands at 320 k-points) on 16 vCPUs.", "BoltzTraP2, band interpolation and Boltzmann transport, 2 runs (3 atoms, 6 bands): 13 s (288 irreducible k-points) and 14 s (126 irreducible k-points) on 4 vCPUs (Intel Xeon).", "Together these used 9.7 vCPU-minutes."]}}